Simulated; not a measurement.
{"formula": "Ag3SeF", "space_group": "P2_1/c", "property": "effective masses", "method": {"name": "r²SCAN without spin–orbit coupling or phonons, as the bare bands' conductivity masses, averaged over each edge's carriers at 300 K", "program": "The DFT code and BoltzTraP2 26.3.1"}, "notes": ["A carrier's mass is the harmonic mean over directions.", "The distance to the next band is the least at one k-point, among the states within 0.1 eV of the edge.", "Coordinates of k are in the reciprocal axes of the conventional cell.", "The remaining notes are on the crystal's structure and ground state.", "r²SCAN puts Cu's and Ag's filled d levels too high, so such a compound's gap is typically 0.6 to 1.1 eV too narrow, and can close."], "caution": "Some of these results are doubtful; see the notes after them.", "structure": {"cell": {"a": 6.866, "b": 5.444, "c": 11.288, "beta": 114.41}, "sites": [["Ag", "4e", 0.0663, 0.0573, 0.2485], ["Ag", "4e", 0.1416, 0.2074, 0.9926], ["Ag", "4e", 0.3929, 0.0148, 0.8593], ["Se", "4e", 0.215, 0.7041, 0.96], ["F", "4e", 0.3778, 0.1918, 0.2144]], "relaxed_in": "r²SCAN", "starting_structure": "a calculated one from the Open Quantum Materials Database"}, "values": {"electron_mass_mₑ": 0.27, "electron_masses_by_direction_mₑ": {"along b": 0.19, "at 9° from a": 0.2, "at 9° from the normal to the ab plane": 1.5}, "electron_density_of_states_mass_mₑ": 0.5, "effective_density_of_conduction_states_at_300_K_per_cm3": 8.8e+18, "conduction_bottom_at": "near k = (0.02, 0, −0.13)", "distance_to_the_next_conduction_band_eV": 0.15, "hole_mass_mₑ": 0.7, "hole_masses_by_direction_mₑ": {"at 9° from a": 0.37, "along b": 0.74, "at 9° from the normal to the ab plane": 4.5}, "hole_density_of_states_mass_mₑ": 0.98, "effective_density_of_valence_states_at_300_K_per_cm3": 2.4e+19, "valence_top_at": "Γ", "distance_to_the_next_valence_band_eV": 0.01}, "ground_state": {"method": "r²SCAN", "program": "dft", "energy_above_hull_meV_per_atom": 0, "magnetic_order": "none"}, "notes_on_the_results": {"notes": ["The gap of these bands, 0.21 eV, is well under HSE06's with spin–orbit coupling, 0.67, so a light band's mass is probably too light."], "on_the_method": {"known_error": "These bands' gap is far from HSE06's, which our tests don't cover, and a light band's mass can then be off by a factor of two or more."}}, "run_times": {"this_property": ["r²SCAN single point with band energies, 6 runs (20 atoms, 60 k-points): from 17 s (bands at 46 k-points) to 45 s (bands at 320 k-points) on 16 vCPUs (AMD EPYC), summing to 3.6 min.", "r²SCAN single point with band energies (20 atoms, 60 k-points, bands at 1 k-point): 31 s on 4 vCPUs (AMD EPYC).", "BoltzTraP2, band interpolation and Boltzmann transport (20 atoms, 5 bands, 779 irreducible k-points): 20 s on 4 vCPUs (Intel Xeon).", "Together these used 61 vCPU-minutes."]}}